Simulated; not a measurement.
{"formula": "C13H13F3N2O4S", "space_group": "P-1", "property": "refractive index and optical absorption", "method": {"name": "r²SCAN+rVV10 by independent particles, moved to HSE06's gap, without excitons, local fields, phonons or spin–orbit coupling", "program": "dft", "known_error": "In our tests on three crystals of molecules or rare-gas atoms the refractive index was 6 to 9% too high, partly because their relaxed cells are denser than the measured ones."}, "notes": ["Local fields, which are strong in a molecule or a molecular ion, would lower the index most along its bonds, and can halve the birefringence, though they hardly changed a carbonate's.", "The onsets rest on HSE06's gap, which is too narrow in such crystals, and leave out excitons, which lower a real edge and so take back much of that error, or reverse it. In our two tests, that gap lay 0.3 and 0.4 eV above the measured edge of absorption.", "Coordinates of k are in the reciprocal axes of the conventional cell.", "The remaining notes are on the crystal's structure and ground state.", "In a crystal of molecules, the gap in r²SCAN+rVV10 was typically 35 to 45% narrower than by G₀W₀ in our tests."], "structure": {"cell": {"a": 6.142, "b": 8.673, "c": 13.71, "alpha": 79.62, "beta": 89.44, "gamma": 74.73}, "sites": [["C", "2i", 0.0425, 0.1972, 0.103], ["C", "2i", 0.0389, 0.7158, 0.2795], ["C", "2i", 0.0913, 0.3083, 0.569], ["C", "2i", 0.0974, 0.7705, 0.0937], ["C", "2i", 0.1306, 0.1628, 0.9353], ["C", "2i", 0.163, 0.4638, 0.7889], ["C", "2i", 0.1949, 0.8489, 0.4018], ["C", "2i", 0.1994, 0.1458, 0.0337], ["C", "2i", 0.1803, 0.7572, 0.1961], ["C", "2i", 0.1851, 0.7366, 0.9258], ["C", "2i", 0.1914, 0.3918, 0.622], ["C", "2i", 0.2551, 0.7218, 0.0235], ["C", "2i", 0.4016, 0.8811, 0.6712], ["H", "2i", 0.0185, 0.4958, 0.8344], ["H", "2i", 0.0979, 0.1864, 0.1793], ["H", "2i", 0.1253, 0.8888, 0.469], ["H", "2i", 0.1119, 0.2885, 0.4935], ["H", "2i", 0.1978, 0.5734, 0.7482], ["H", "2i", 0.1955, 0.9534, 0.3449], ["H", "2i", 0.2529, 0.1226, 0.8813], ["H", "2i", 0.3118, 0.3896, 0.8332], ["H", "2i", 0.309, 0.6965, 0.8725], ["H", "2i", 0.3102, 0.4632, 0.6015], ["H", "2i", 0.3659, 0.7714, 0.4179], ["H", "2i", 0.3754, 0.0921, 0.057], ["H", "2i", 0.4313, 0.6702, 0.0468], ["O", "2i", 0.1766, 0.2542, 0.3471], ["O", "2i", 0.3616, 0.781, 0.2152], ["O", "2i", 0.3824, 0.3961, 0.2234], ["O", "2i", 0.4509, 0.3842, 0.401], ["N", "2i", 0.0511, 0.7558, 0.3698], ["N", "2i", 0.1096, 0.3758, 0.715], ["S", "2i", 0.3771, 0.311, 0.3244], ["F", "2i", 0.1979, 0.8542, 0.6869], ["F", "2i", 0.3904, 0.9777, 0.5822], ["F", "2i", 0.443, 0.9627, 0.7401]], "relaxed_in": "r²SCAN+rVV10", "starting_structure": "a measured one from the Crystallography Open Database"}, "values": {"refractive_index_at_long_wavelengths": 1.71, "electronic_permittivity": 2.93, "refractive_index_at_589_nm": 1.76, "refractive_index_at_589_nm_by_polarisation": {"nearly perpendicular to the ac plane": 1.57, "at 10° from a": 1.8, "at 9° from c": 1.89}, "birefringence_at_long_wavelengths": 0.265, "birefringence_at_589_nm": 0.317, "abbe_number": 18, "onset_of_direct_absorption_at_1_per_μm_eV": 3.79, "onset_above_band_gap_eV": 0.07, "onset_of_direct_absorption_at_10_per_μm_eV": 3.87, "direct_absorption_at_589_nm_per_μm": 0, "efficiency_of_an_ideal_solar_cell_0.5_μm_thick_by_direct_absorption_percent": 0.3}, "ground_state": {"method": "r²SCAN+rVV10", "program": "dft", "energy_above_hull_meV_per_atom": 283, "magnetic_order": "none"}, "notes_on_the_results": {"notes": ["Every transition is moved up by 0.76 eV, which makes the least direct gap 3.73 eV, as in HSE06. That is also its band gap, to within 0.02 eV.", "The transition across r²SCAN+rVV10's least direct gap, at the zone-boundary point k = (0.5, 0, 0), is forbidden or nearly so: its Kane energy 2|p|²/m is under 0.01 eV. The first transition at that point whose mean Kane energy is 1 eV or more lies 0.39 eV higher.", "Some polarisation reaches 1 per μm at 3.77 eV, and at 4.00 eV all of them do, a spread of 0.23 eV. The first polarisation lies at 32° from c and the last at 36° from b, 87° apart.", "Up to 11 eV, the mean ε₂, smoothed by 0.1 eV, has 6 peaks, of which the lowest in energy and the most prominent are 2.9 at 4.1 eV, 3.9 at 6.2 eV, 1.6 at 7.1 eV and 1.8 at 10.5 eV.", "The remaining notes are on the crystal's structure and ground state.", "Its volume ends 8% smaller than in the measured structure from which it began. The calculation leaves out thermal and zero-point expansion."]}, "run_times": {"this_property": ["HSE06 single point with band energies (72 atoms, 18 k-points, bands at 6 k-points): 73 s on 32 vCPUs (Intel Xeon).", "r²SCAN+rVV10 single point with independent-particle optics (72 atoms, 24 k-points, 12-point k-mesh for the optics, 296 bands, k·p interpolation between the k-points): 49 s on 16 vCPUs (AMD EPYC).", "r²SCAN+rVV10 single point with independent-particle optics (72 atoms, 24 k-points, 1 k-point for the optics, 100 empty bands): 25 s on 16 vCPUs (AMD EPYC).", "Together these used 59 vCPU-minutes."]}}